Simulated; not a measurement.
{"formula": "Ti3Mo2Ga", "space_group": "Cmmm", "property": "orbital make-up of the electronic states", "method": {"name": "r²SCAN, with Löwdin's projections of the states", "program": "our DFT code", "known_error": "In our tests on 61 crystals, our DFT code and VASP agreed within 0.05 eV on a centre and 1 point on a share nine times in ten, but another choice of orbitals often changes a share by 10 to 60% of itself, and typically moves a centre by 0.1 eV, or by 0.3 for an early metal's d and 0.7 for a metal's p."}, "notes": ["Our DFT code projects the states on free atoms' orbitals, made orthogonal by Löwdin's method, and our own script averages over energy, so counts and shares are approximate.", "A shell's centre is the mean energy of the middle 80% of its filled states, over all its element's atoms, and its marks are the means around their 10% and 90% points. Its count includes its share of the bonds, so a formally empty shell has one too.", "Energies are from the Fermi level, and states are counted down to −17 eV. A shell may have gaps between its marks, so its centre is a mean and needn't be a level. Weight in a distant band can pull a mark far out, and the centre too.", "Densities of states are of both spins, and are converged to about 5%, except beside narrow peaks and in dips. Those at the Fermi level are averaged over about 0.1 eV, so beside a steep edge they take in its tail.", "The rest of the states lies in shells that aren't named, such as most elements' outer s, or in no orbital, as between the atoms. Most metals' empty p shells aren't projected on, so their neighbours' counts and shares take in part of that weight."], "structure": {"cell": {"a": 4.503, "b": 13.504, "c": 6.224}, "sites": [["Ti", "4k", 0, 0, 0.2402], ["Ti", "8n", 0, 0.3357, 0.2407], ["Mo", "2b", 0.5, 0, 0], ["Mo", "2c", 0.5, 0, 0.5], ["Mo", "4i", 0, 0.1679, 0], ["Ga", "4j", 0, 0.1588, 0.5]], "relaxed_in": "r²SCAN", "starting_structure": "a calculated one from the Alexandria database"}, "values": {"filled_shells": {"Ti 3d": {"electrons_per_atom": 2.8, "centre_eV": -1.56, "lower_mark_eV": -3.4, "upper_mark_eV": -0.3}, "Mo 4d": {"electrons_per_atom": 5.5, "centre_eV": -1.78, "lower_mark_eV": -3.3, "upper_mark_eV": -0.5}, "Ga 4s": {"electrons_per_atom": 1.2, "centre_eV": -6.81, "lower_mark_eV": -8.2, "upper_mark_eV": -3.3}, "Ga 4p": {"electrons_per_atom": 2.6, "centre_eV": -2.54, "lower_mark_eV": -4.8, "upper_mark_eV": -0.7}}, "states_at_the_fermi_level_per_eV_per_atom": 0.91, "mean_states_per_eV_per_atom_in_ranges_from_the_fermi_level": {"−1.5 to 0 eV": 1.19, "−0.3 to 0 eV": 1.04, "0 to 0.3 eV": 0.81, "0 to 1.5 eV": 0.66}, "shares_at_the_fermi_level_percent": {"Ti 3d": 45, "Mo 4d": 36, "Ga 4p": 6, "the rest": 13}, "states_at_the_fermi_level_per_eV_per_atom_of_its_element": {"Ti 3d": 0.81, "Mo 4d": 0.98, "Ga 4s": 0.023, "Ga 4p": 0.33}}, "ground_state": {"method": "r²SCAN", "program": "our DFT code", "energy_above_hull_meV_per_atom": 44, "magnetic_order": "none"}, "notes_on_the_results": {"notes": ["Within 1.5 eV of the Fermi level the density of states, per eV and atom and averaged over about 0.1 eV, is highest (1.63) at the lower end of that range. Within 1.5 eV of the Fermi level it is lowest (0.28) at +0.75 eV."]}, "run_times": {"this_property": ["Our DFT code, r²SCAN single point with density of states (12 atoms, 384 k-points, 2,475-point k-mesh for the density of states): 33 s on 16 vCPUs (AMD EPYC)."]}}